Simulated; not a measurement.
{"formula": "RhPt2Cu", "space_group": "R-3m", "property": "optical response and colour of a metal", "method": {"name": "r²SCAN", "program": "dft", "known_error": "In our tests on 21 metals, its reflectance near 633 nm missed the measured one by 4 percentage points in the median, but by 19 to 28 in copper, TiN and AuAl₂, and in an earlier test by 38 in VN."}, "notes": ["The spectrum is that of independent particles, without local fields or spin–orbit coupling. The free electrons' damping isn't calculated, but taken as 0.1 eV. The transitions between bands are smeared by 0.1 eV, and their lifetimes, which would smooth peaks and dips, are left out.", "A reflectance is a flat surface's at normal incidence, and the colour is that of its mirror reflection in daylight. They and ε are means over polarisations. The film is free-standing and has that mean ε, and the sunlight is AM1.5G. The sphere is far smaller than the wavelength, and a value for a range is a mean over photon energy.", "r²SCAN puts the filled d bands of Cu too high, so any transitions from them begin too low, in a true metal by some tenths of an eV. These are the figures of the magnetic order that is given, and can change much with that order. The plasma energy and colour can be far off if the moments are false.", "The lowest plasmon is taken as the first energy at which ε₁ rises through zero with an ε₂ under 2, or under 5 if that zero is sharp.", "The remaining notes are on the crystal's structure and ground state.", "The magnetic orders were compared without spin–orbit coupling, which is strong on Rh, and can change which is lowest."], "caution": "The crystal's structure or ground state is in some doubt; see the notes after the results.", "values": {"unscreened_plasma_energy_of_free_electrons_eV": 6.71, "least_unscreened_plasma_energy_over_polarisations_eV": 5.04, "polarisation_of_plasmon_and_onset": "across c", "lowest_plasmon_eV": null, "interband_onset_eV": null, "reflectance_percent": {"450 nm": 70, "550 nm": 73, "633 nm": 74, "650 nm": 75}, "permittivity_at_633_nm": {"ε1": -19, "ε2": 22}, "interband_ε2": {"0.5 eV": 178, "0.75 eV": 112, "1 eV": 61, "1.25 eV": 36, "1.5 eV": 27, "2 eV": 21, "3 eV": 12, "5 eV": 4.4}, "plasmonic_quality_−ε1/ε2_at_633_nm": 0.87, "colour_CIELAB": {"L*": 88, "a*": 0, "b*": 2, "C*": 2}, "sunlight_absorbed_by_an_opaque_piece_percent": 21, "daylight_through_a_10_nm_film_percent": 18, "width_of_hyperbolic_range_eV": 0.0, "absorption_of_a_small_sphere_in_water_um2_per_um3": {"400 to 700 nm": 12, "700 to 1350 nm": 2.0}, "mean_interband_ε2_from_800_to_2500_nm": 75}, "structure": {"cell": {"a": 2.724, "c": 26.338}, "sites": [["Rh", "3a", 0, 0, 0], ["Pt", "6c", 0, 0, 0.2471], ["Cu", "3b", 0, 0, 0.5]], "relaxed_in": "r²SCAN", "starting_structure": "a calculated one from the Alexandria database"}, "ground_state": {"method": "r²SCAN", "program": "dft", "energy_above_hull_meV_per_atom": 48, "magnetic_order": "ferromagnetic"}, "notes_on_the_results": {"notes": ["The free electrons' plasma energy is 6.71 eV (7.4 across c and 5.0 along c). The plasmon is given for light polarised across c, where the crystal conducts best. That polarisation's ε₁ first rises through zero at 8.01 eV, but with an ε₂ of 3.4 that is too damped to count as a plasmon. With such a loss a zero counts only if its width is under a fifth of its energy, and this one's width is 5.36 eV. That polarisation has no plasmon up to 24 eV.", "For light polarised across c, the ε₂ of the transitions between bands is already over 1 at 0.3 eV, the lowest energy that is looked at, so no onset is given.", "At 633 nm, depending on the polarisation, it reflects 76% across c and 70% along c, a contrast of 6 points.", "The absorption of a small sphere of it in water has no strong, clear peak between 0.5 and 5 eV, but rises to 119 μm² per μm³ by 5 eV. The sphere's plasmon needs ε₁ near −3.5 and a small ε₂.", "From 7.71 eV to 8 eV, the highest that is looked at, ε₁ is negative for one polarisation and positive for another, and that is the widest of several such stretches. But to count as hyperbolic it has to be larger in size than ε₂ in both, and no such range is 0.05 eV wide. Within that stretch it comes nearest at 7.86 eV, where ε is −0.19 + 3.5i across c and 0.18 + 3.2i along c.", "The remaining notes are on the crystal's structure and ground state.", "The crystal lies 48 meV per atom above another structure of this formula, one from Alexandria in space group Cmmm.", "DFT often gives a metal weak moments that the real one lacks, so this one's may not be real."]}, "run_times": {"this_property": ["r²SCAN single point with independent-particle optics (4 atoms, 3,456 k-points, 74 bands, k·p interpolation between the k-points, spin-polarised): 4.0 min on 4 vCPUs (Intel Xeon)."]}}